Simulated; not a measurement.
{"series": "Ni(cyclo[CCHCHCHCH])*, on the clean faces of conductors", "what_changes": "the face", "about": "These values are gathered from the members' own records, and the series may have further members that aren't given here. A pair of members is compared in the methods that have both. The methods disagree on it if two put it in opposite orders, each by more than any stated margin, and it's otherwise too close to tell if one is within that margin. Signs are counted likewise. A percentage is null where the mean size is within the margin. Agreement between methods doesn't show that they're right.", "quantities": [{"quantity": "the energy of Ni(solid) + 5 CH4(g) → Ni(cyclo[CCHCHCHCH])* + 8 H2(g), in eV", "methods_and_checks": ["Plane-wave PAW DFT. rev-vdW-DF2 made the structures and vibrations, from starts that learned potentials proposed, and r²SCAN+rVV10, optB88-vdW and RPBE are single points on those structures. optB88-vdW is close kin to rev-vdW-DF2, so their agreement shows little, and RPBE has no dispersion, so it binds large fragments too weakly. A star marks what is adsorbed. Each fragment is alone in its cell on a clean face, where a film that grows is crowded and rough. Energies are electronic, with no zero-point energy unless they say so. Against 9 binding energies of H, O and small molecules on Ru, Rh and Ir, derived from measurements, the mean absolute error was 0.33 eV (29% of the mean size) in rev-vdW-DF2, 0.49 (43%) in r²SCAN+rVV10, 0.33 (29%) in optB88-vdW and 0.29 (25%) in RPBE. In rev-vdW-DF2, all of them were too strong. RPBE's error is mostly that of NH₃ and two alkanes, which it binds too weakly or not at all. In rev-vdW-DF2, 7 differences between them of over 0.2 eV (0.61 on average) were 25% off, and 100% had the right sign. So rev-vdW-DF2 missed our pass mark (0.2 eV and 25%, with differences under 50% off and 85% right in sign). Trends between faces are barely tested. No measured case had a halogen, a precursor or a large ligand, or was on Mo or a compound. In all 26 whole reactions that were checked against tabulated enthalpies (of metal halides, carbonyls and RuO₄), all four methods put the way from the gaseous precursor to the film too far uphill, by a mean 1.6 to 1.9 eV a molecule (47% to 57% of the mean size). Their spread doesn't show this error, and how it's shared among the steps is unknown."], "members": [{"member": "Ni(111)", "note": "It has a ring that lies on the slab, and holds its Ni by only one carbon, so it's well on the way to splitting.", "rev-vdW-DF2": 5.75, "r²SCAN+rVV10": 6.47, "optB88-vdW": 5.8, "RPBE": 7.58}, {"member": "NiAl(100)", "rev-vdW-DF2": 4.14, "r²SCAN+rVV10": 4.84, "optB88-vdW": 4.1, "RPBE": 5.6}, {"member": "NiAl(110)", "rev-vdW-DF2": 6.31, "r²SCAN+rVV10": 7.14, "optB88-vdW": 6.27, "RPBE": 7.61}, {"member": "NiSi(010)", "rev-vdW-DF2": 4.68, "r²SCAN+rVV10": 5.2, "optB88-vdW": 4.7, "RPBE": 6.03}, {"member": "NiSi(111)", "rev-vdW-DF2": 4.52, "r²SCAN+rVV10": 5.05, "optB88-vdW": 4.56, "RPBE": 5.86}, {"member": "NiSi₂(111)", "note": "In DFT 2 of its 5 starts didn't stay whole, and the lowest of those became Ni* + cyclo[CCHCHCHCH]*, so this minimum may be a high and short-lived one, whose energy is no guide to how strongly the face binds it.", "rev-vdW-DF2": 5.03, "r²SCAN+rVV10": 5.65, "optB88-vdW": 5.0, "RPBE": 6.26}, {"member": "Ni₂Al₃(10-11)", "rev-vdW-DF2": 4.23, "r²SCAN+rVV10": 4.86, "optB88-vdW": 4.18, "RPBE": 5.35}, {"member": "δ-Ni₂Si(100)", "note": "It has a ring that lies on the slab, and holds its Ni by only one carbon, so it's well on the way to splitting.", "rev-vdW-DF2": 5.05, "r²SCAN+rVV10": 5.72, "optB88-vdW": 5.19, "RPBE": 6.63}], "agreement": {"margin": 0.05, "all methods but RPBE": {"on_each_member's_sign": {"agree": 8, "disagree": 0}, "on_each_pair's_order": {"agree": 26, "disagree": 0, "too_close_to_tell": 2}}, "all methods": {"on_each_member's_sign": {"agree": 8, "disagree": 0}, "on_each_pair's_order": {"agree": 25, "disagree": 1, "too_close_to_tell": 2}}, "r²SCAN+rVV10 against rev-vdW-DF2": {"on_each_member's_sign": {"agree": 8, "disagree": 0}, "on_each_pair's_order": {"agree": 26, "disagree": 0, "too_close_to_tell": 2}, "mean_difference": 0.653, "mean_absolute_difference_as_percent_of_the_mean_size": 13.1, "mean_absolute_difference_in_changes_between_members_as_percent_of_their_mean_size": 13.7}, "optB88-vdW against rev-vdW-DF2": {"on_each_member's_sign": {"agree": 8, "disagree": 0}, "on_each_pair's_order": {"agree": 27, "disagree": 0, "too_close_to_tell": 1}, "mean_difference": 0.0112, "mean_absolute_difference_as_percent_of_the_mean_size": 1.0, "mean_absolute_difference_in_changes_between_members_as_percent_of_their_mean_size": 8.4}, "RPBE against rev-vdW-DF2": {"on_each_member's_sign": {"agree": 8, "disagree": 0}, "on_each_pair's_order": {"agree": 25, "disagree": 1, "too_close_to_tell": 2}, "mean_difference": 1.4, "mean_absolute_difference_as_percent_of_the_mean_size": 28.2, "mean_absolute_difference_in_changes_between_members_as_percent_of_their_mean_size": 29.2}}}]}